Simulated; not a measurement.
{"formula": "VNiPd", "space_group": "Imm2", "property": "relaxed structure and formation energy", "method": {"name": "r²SCAN", "program": "dft", "known_error": "On magnetic metals in our tests, it missed measured formation enthalpies by 0.08 eV per atom and volumes by 2% on average. Its competing phases and elements may have used any of our builds. Put on one zero, their energies agreed within 0.13 meV per atom in nine of ten, but about one magnetic run in fifty ended in another state."}, "notes": ["A learned potential took the relaxation's first steps, and DFT finished it. No distortion of lower symmetry was looked for, except any that an order of spins or orbitals brings, so the crystal may be unstable against one.", "The hull is built from a list of measured and predicted phases of these elements, in the same method. Most of those were relaxed by a learned potential and then loosely by DFT, which in a few left the potential's cell as it was.", "In our tests the cohesive energies of 22 transition metals missed by 0.4 eV per atom on average, and a compound carries its elements' errors in proportion.", "The states at the Fermi level are averaged over about 0.1 eV.", "The formation energy is relative to bcc V, ferromagnetic fcc Ni and fcc Pd (ferromagnetic in r²SCAN, unlike the real metal; the moments lower that metal by about 10 meV per Pd atom).", "Our list of phases has no other structure of this formula, so none was compared.", "A non-collinear magnetic order, of which none was calculated, may be lower.", "r²SCAN can give a metal moments that are too large, or that the real one lacks, and can choose the wrong order."], "caution": "Some of these results are doubtful; see the notes after them.", "structure": {"cell": {"a": 2.715, "b": 3.492, "c": 8.077}, "sites": [["V", "2a", 0, 0, 0], ["Ni", "2a", 0, 0, 0.3526], ["Pd", "2a", 0, 0, 0.677]], "relaxed_in": "r²SCAN", "before_relaxation": {"source": "a calculated one from the Alexandria database", "space_group": "Imm2", "cell": {"a": 2.698, "b": 3.589, "c": 8.105}, "sites": [["V", "2a", 0, 0, 0], ["Ni", "2a", 0, 0, 0.3504], ["Pd", "2a", 0, 0, 0.6758]]}}, "values": {"formation_energy_eV_per_atom": -0.216, "energy_above_hull_meV_per_atom": 54, "cohesive_energy_eV_per_atom": 4.69, "band_gap_eV": 0.0, "states_at_fermi_level_per_eV_per_atom": 0.64, "unenhanced_sommerfeld_coefficient_mJ_per_K2_per_mol_of_atoms": 1.5, "density_g_per_cm3": 9.37, "volume_Å3_per_atom": 12.77, "magnetic_order": "antiferromagnetic", "kind_of_order_is_decided_in_this_method": true, "net_moment_μB_per_formula_unit": 0.0, "dimensions_of_bonding": 3, "is_polar": true, "nearest_neighbours_Å": {"V–Ni": 2.51, "V–Pd": 2.61}, "neighbours": {"V": "5 Ni (4 at 2.51 and 1 at 2.85 Å), 5 Pd (1 at 2.61 and 4 at 2.63 Å) and 2 V at 2.72 Å [cuboctahedron]", "Ni": "5 V (4 at 2.51 and 1 at 2.85 Å), 5 Pd (1 at 2.62 and 4 at 2.63 Å) and 2 Ni at 2.72 Å [cuboctahedron]", "Pd": "5 V (1 at 2.61 and 4 at 2.63 Å), 5 Ni (1 at 2.62 and 4 at 2.63 Å) and 2 Pd at 2.72 Å [cuboctahedron]"}, "lowest_mixture_of_other_formulas": [{"formula": "VNi2", "space_group": "Immm", "share_of_atoms": 0.5, "formation_energy_eV_per_atom": -0.226, "structure_is_from": "the Materials Project"}, {"formula": "VPd2", "space_group": "Immm", "share_of_atoms": 0.5, "formation_energy_eV_per_atom": -0.314, "structure_is_from": "the Materials Project"}], "energy_above_that_mixture_meV_per_atom": 54}, "notes_on_the_results": {"notes": ["In its magnetic order, a distortion shifts atoms by up to 0.03 Å, which is averaged out in the structure that is given."]}, "run_times": {"relaxation_and_ground_state": ["The learned potential PET-OMat, first guess at the structure, which DFT may not use (3 atoms): 11 s on 4 vCPUs (AMD EPYC).", "r²SCAN single point, 8 runs: from 7 s (3 atoms, 960 k-points, light settings) to 50 s (6 atoms, 512 k-points, spin-polarised, light settings) on 4 vCPUs (AMD EPYC), summing to 2.4 min.", "r²SCAN single point, 10 runs (spin-polarised): from 14 s (12 atoms, 256 k-points, light settings) to 89 s (12 atoms, 1,920 k-points) on 16 vCPUs (AMD EPYC), summing to 4.9 min.", "r²SCAN relaxation (3 atoms, 1,125 k-points, spin-polarised, 6 steps): 35 s on 4 vCPUs (AMD EPYC).", "r²SCAN relaxation, 5 runs (spin-polarised): from 22 s (6 atoms, 525 k-points, 7 steps) to 85 s (6 atoms, 3,840 k-points, 5 steps) on 16 vCPUs (AMD EPYC), summing to 4.0 min.", "r²SCAN single point (6 atoms, 480 k-points, spin-polarised, light settings): 96 s on 4 vCPUs (AMD EPYC).", "r²SCAN single point with band energies (12 atoms, 1,920 k-points, bands at 398 k-points, spin-polarised): 2.0 min on 16 vCPUs (AMD EPYC).", "Together these used 3.3 vCPU-hours."]}}